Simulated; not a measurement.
{"material": "amorphous Ga₀.₅Hf₀.₅O₁.₅N₀.₁₇ on GaN", "family": "amorphous insulators on GaN and silicon carbide", "design": {"channel": "GaN", "host": "Hf", "guest": "Ga", "share": 0.5, "nitrogen": 0.1}, "what": "one periodic stack of amorphous Ga₀.₅Hf₀.₅O₁.₅N₀.₁₇ and GaN(0001), with two interfaces", "formula": "Ga142Hf22H18N128O74", "method": "Quenched from the melt with the learned potential PET-MAD, and partly relaxed in r²SCAN with the channel's inner planes held. The barriers use this stack's line-up, HSE06 edges for the channel, and dielectric-dependent PBE0 edges for the vibrating glass. The channel is two mirrored halves, whose backs are capped with hydrogen and face each other across a gap.", "check_against_measurements": {"summary": "Barriers for holes were compared with 18 photoemission values from three groups, mostly of simple oxides on GaN. A change of insulator within one group's values was 0.63 eV off, against 1.03 eV for predicting no change, but among the metal oxides alone it was hardly better than predicting no change. Barriers for electrons failed the same check (1.6 eV off, no better than no change), and oxynitrides, the interface's own dipole and the other properties are unchecked.", "properties": {"barrier for holes": {"bar": "missed, with an error in a change of 0.63 eV, where 0.5 was allowed and predicting no change gives 1.03", "least_change_taken_as_resolved": "0.65 eV"}}, "failed": {"barrier for electrons": "an error in a change of 1.63 eV, against a bar of 0.50 and 1.60 for predicting no change"}}, "known_limit": "Against 12 measured cases on GaN and SiC, ten of this method's conduction edges were within about 0.8 eV, as often high as low. MgO's was about 3 eV too low, and that of an oxide of Al and Ti 1.5 eV too high. So a change in the barrier for electrons between insulators was no better than predicting none.", "caveats": ["By our own rule, a cell is partly crystallised if its cations' strongest Bragg peak is over half a perfect crystal's. Glassy ones have 0.15 to 0.4 of it, and some lie between.", "The hybrid's gaps of these glasses can miss those of real films by about 2 eV either way. Silica's is 9.9 eV against a measured 8.9 (Afanas'ev and Stesmans, 2000), and MgO's barriers on GaN are 2.3 eV for holes and 0.1 for electrons, against a measured 1.2 and 2.8 (Supardan and colleagues, 2019)."], "against_photoemission": "This very pair wasn't compared. In the check's Ga₂O₃ on GaN, the insulator's conduction edge over the channel's valence edge is 0.38 eV below one group's measured value, and the barrier for holes is within 0.1 eV of one group's measured value. In the check's HfO₂ on GaN, the barrier for holes is 0.31 eV above the median of 2 series of measurements (whose values span 1.3 eV). Nitrogen moves the valence edge, and this design may miss by another amount.", "quench_ps": 13.8, "partly_crystallised": false, "strongest_bragg_peak_of_the_cations": 0.273, "barriers_ev": {"electrons": 1.249, "holes": 0.639}, "r2scan_gap_at_one_k_point_ev": 1.768, "largest_force_left_ev_angstrom": 0.092, "structure_from_learned_potential": {"lattice_angstrom": [[9.567, 5.524, 0.0], [-9.567, 5.524, 0.0], [0.0, 0.0, 46.339]], "sites_fractional": [["Ga", 0.0038, 0.4977, 0.6033], ["Ga", 0.1656, 0.8319, 0.607], ["Ga", 0.999, 0.9983, 0.6077], ["Ga", 0.1635, 0.3263, 0.604], ["Ga", 0.3338, 0.6618, 0.6048], ["Ga", 0.3334, 0.167, 0.6054], ["Ga", 0.5013, 0.5019, 0.6041], ["Ga", 0.6671, 0.829, 0.602], ["Ga", 0.4948, 0.9951, 0.6061], ["Ga", 0.6665, 0.3311, 0.6034], ["Ga", 0.8351, 0.6618, 0.6074], ["Ga", 0.8262, 0.1615, 0.6058], ["N", 0.1698, 0.6681, 0.5919], ["N", 0.3308, 0.9988, 0.5922], ["N", 0.165, 0.1604, 0.5916], ["N", 0.3315, 0.4945, 0.5907], ["N", 0.4983, 0.8312, 0.5916], ["N", 0.5001, 0.3326, 0.5916], ["N", 0.6709, 0.6625, 0.5907], ["N", 0.8346, 0.0, 0.5917], ["N", 0.6614, 0.1621, 0.5916], ["N", 0.8344, 0.497, 0.5916], ["N", 0.9982, 0.8308, 0.5929], ["N", 0.9952, 0.3255, 0.5913], ["Ga", 0.1675, 0.6678, 0.5495], ["Ga", 0.3327, 0.9997, 0.5498], ["Ga", 0.1662, 0.1652, 0.5495], ["Ga", 0.3331, 0.4993, 0.5489], ["Ga", 0.4993, 0.8333, 0.5492], ["Ga", 0.4995, 0.333, 0.5492], ["Ga", 0.6679, 0.6657, 0.5489], ["Ga", 0.8347, 0.0009, 0.5495], ["Ga", 0.666, 0.1656, 0.5493], ["Ga", 0.8336, 0.5005, 0.5493], ["Ga", 0.9997, 0.8331, 0.5504], ["Ga", 0.9991, 0.3318, 0.5492], ["N", 0.0, 0.5, 0.5356], ["N", 0.1667, 0.8333, 0.5356], ["N", 0.0, 0.0, 0.5356], ["N", 0.1667, 0.3333, 0.5356], ["N", 0.3333, 0.6667, 0.5356], ["N", 0.3333, 0.1667, 0.5356], ["N", 0.5, 0.5, 0.5356], ["N", 0.6667, 0.8333, 0.5356], ["N", 0.5, 0.0, 0.5356], ["N", 0.6667, 0.3333, 0.5356], ["N", 0.8333, 0.6667, 0.5356], ["N", 0.8333, 0.1667, 0.5356], ["Ga", 0.0, 0.5, 0.4934], ["Ga", 0.1667, 0.8333, 0.4934], ["Ga", 0.0, 0.0, 0.4934], ["Ga", 0.1667, 0.3333, 0.4934], ["Ga", 0.3333, 0.6667, 0.4934], ["Ga", 0.3333, 0.1667, 0.4934], ["Ga", 0.5, 0.5, 0.4934], ["Ga", 0.6667, 0.8333, 0.4934], ["Ga", 0.5, 0.0, 0.4934], ["Ga", 0.6667, 0.3333, 0.4934], ["Ga", 0.8333, 0.6667, 0.4934], ["Ga", 0.8333, 0.1667, 0.4934], ["N", 0.1667, 0.6667, 0.4796], ["N", 0.3333, 1.0, 0.4796], ["N", 0.1667, 0.1667, 0.4796], ["N", 0.3333, 0.5, 0.4796], ["N", 0.5, 0.8333, 0.4796], ["N", 0.5, 0.3333, 0.4796], ["N", 0.6667, 0.6667, 0.4796], ["N", 0.8333, 1.0, 0.4796], ["N", 0.6667, 0.1667, 0.4796], ["N", 0.8333, 0.5, 0.4796], ["N", 0.0, 0.8333, 0.4796], ["N", 1.0, 0.3333, 0.4796], ["Ga", 0.1667, 0.6667, 0.4373], ["Ga", 0.3333, 1.0, 0.4373], ["Ga", 0.1667, 0.1667, 0.4373], ["Ga", 0.3333, 0.5, 0.4373], ["Ga", 0.5, 0.8333, 0.4373], ["Ga", 0.5, 0.3333, 0.4373], ["Ga", 0.6667, 0.6667, 0.4373], ["Ga", 0.8333, 1.0, 0.4373], ["Ga", 0.6667, 0.1667, 0.4373], ["Ga", 0.8333, 0.5, 0.4373], ["Ga", 0.0, 0.8333, 0.4373], ["Ga", 1.0, 0.3333, 0.4373], ["N", 0.0, 0.5, 0.4235], ["N", 0.1667, 0.8333, 0.4235], ["N", 0.0, 0.0, 0.4235], ["N", 0.1667, 0.3333, 0.4235], ["N", 0.3333, 0.6667, 0.4235], ["N", 0.3333, 0.1667, 0.4235], ["N", 0.5, 0.5, 0.4235], ["N", 0.6667, 0.8333, 0.4235], ["N", 0.5, 0.0, 0.4235], ["N", 0.6667, 0.3333, 0.4235], ["N", 0.8333, 0.6667, 0.4235], ["N", 0.8333, 0.1667, 0.4235], ["Ga", 0.0, 0.5, 0.3813], ["Ga", 0.1667, 0.8333, 0.3813], ["Ga", 0.0, 0.0, 0.3813], ["Ga", 0.1667, 0.3333, 0.3813], ["Ga", 0.3333, 0.6667, 0.3813], ["Ga", 0.3333, 0.1667, 0.3813], ["Ga", 0.5, 0.5, 0.3813], ["Ga", 0.6667, 0.8333, 0.3813], ["Ga", 0.5, 0.0, 0.3813], ["Ga", 0.6667, 0.3333, 0.3813], ["Ga", 0.8333, 0.6667, 0.3813], ["Ga", 0.8333, 0.1667, 0.3813], ["N", 0.1667, 0.6667, 0.3675], ["N", 0.3333, 1.0, 0.3675], ["N", 0.1667, 0.1667, 0.3675], ["N", 0.3333, 0.5, 0.3675], ["N", 0.5, 0.8333, 0.3675], ["N", 0.5, 0.3333, 0.3675], ["N", 0.6667, 0.6667, 0.3675], ["N", 0.8333, 1.0, 0.3675], ["N", 0.6667, 0.1667, 0.3675], ["N", 0.8333, 0.5, 0.3675], ["N", 0.0, 0.8333, 0.3675], ["N", 1.0, 0.3333, 0.3675], ["H", 0.3333, 1.0, 0.3455], ["H", 0.1667, 0.1667, 0.3455], ["H", 0.3333, 0.5, 0.3455], ["H", 0.5, 0.8333, 0.3455], ["H", 0.6667, 0.6667, 0.3455], ["H", 0.6667, 0.1667, 0.3455], ["H", 0.8333, 0.5, 0.3455], ["H", 0.0, 0.8333, 0.3455], ["H", 1.0, 0.3333, 0.3455], ["Ga", 0.0032, 0.5035, 0.0029], ["Ga", 0.1687, 0.8405, 0.9993], ["Ga", 0.999, 0.0019, 0.0001], ["Ga", 0.1663, 0.3393, 0.9981], ["Ga", 0.3366, 0.6774, 0.9982], ["Ga", 0.3315, 0.1756, 0.0019], ["Ga", 0.4957, 0.5038, 0.9959], ["Ga", 0.6673, 0.8419, 0.0019], ["Ga", 0.5016, 0.0099, 0.0009], ["Ga", 0.6694, 0.3413, 0.0], ["Ga", 0.8354, 0.6698, 0.0002], ["Ga", 0.8357, 0.174, 0.0031], ["N", 0.1703, 0.6749, 0.0132], ["N", 0.3317, 0.0063, 0.0142], ["N", 0.1613, 0.171, 0.0133], ["N", 0.3328, 0.507, 0.0121], ["N", 0.5007, 0.8416, 0.0143], ["N", 0.5017, 0.3435, 0.0139], ["N", 0.6658, 0.6696, 0.0116], ["N", 0.8354, 0.0042, 0.0148], ["N", 0.668, 0.1734, 0.0146], ["N", 0.8361, 0.5061, 0.0149], ["N", 0.0013, 0.8372, 0.0135], ["N", 0.0046, 0.3382, 0.0154], ["Ga", 0.1682, 0.6683, 0.0558], ["Ga", 0.333, 0.0007, 0.0562], ["Ga", 0.1656, 0.1676, 0.0559], ["Ga", 0.3335, 0.5009, 0.0548], ["Ga", 0.4995, 0.834, 0.0562], ["Ga", 0.5008, 0.3357, 0.0558], ["Ga", 0.6658, 0.6658, 0.0552], ["Ga", 0.8339, 0.0002, 0.0567], ["Ga", 0.6664, 0.1676, 0.0565], ["Ga", 0.8333, 0.5004, 0.0565], ["Ga", 0.0004, 0.8337, 0.0559], ["Ga", 0.0017, 0.334, 0.0569], ["N", 0.0, 0.5, 0.0699], ["N", 0.1667, 0.8333, 0.0699], ["N", 0.0, 0.0, 0.0699], ["N", 0.1667, 0.3333, 0.0699], ["N", 0.3333, 0.6667, 0.0699], ["N", 0.3333, 0.1667, 0.0699], ["N", 0.5, 0.5, 0.0699], ["N", 0.6667, 0.8333, 0.0699], ["N", 0.5, 0.0, 0.0699], ["N", 0.6667, 0.3333, 0.0699], ["N", 0.8333, 0.6667, 0.0699], ["N", 0.8333, 0.1667, 0.0699], ["Ga", 0.0, 0.5, 0.1121], ["Ga", 0.1667, 0.8333, 0.1121], ["Ga", 0.0, 0.0, 0.1121], ["Ga", 0.1667, 0.3333, 0.1121], ["Ga", 0.3333, 0.6667, 0.1121], ["Ga", 0.3333, 0.1667, 0.1121], ["Ga", 0.5, 0.5, 0.1121], ["Ga", 0.6667, 0.8333, 0.1121], ["Ga", 0.5, 0.0, 0.1121], ["Ga", 0.6667, 0.3333, 0.1121], ["Ga", 0.8333, 0.6667, 0.1121], ["Ga", 0.8333, 0.1667, 0.1121], ["N", 0.1667, 0.6667, 0.1259], ["N", 0.3333, 1.0, 0.1259], ["N", 0.1667, 0.1667, 0.1259], ["N", 0.3333, 0.5, 0.1259], ["N", 0.5, 0.8333, 0.1259], ["N", 0.5, 0.3333, 0.1259], ["N", 0.6667, 0.6667, 0.1259], ["N", 0.8333, 1.0, 0.1259], ["N", 0.6667, 0.1667, 0.1259], ["N", 0.8333, 0.5, 0.1259], ["N", 0.0, 0.8333, 0.1259], ["N", 1.0, 0.3333, 0.1259], ["Ga", 0.1667, 0.6667, 0.1681], ["Ga", 0.3333, 1.0, 0.1681], ["Ga", 0.1667, 0.1667, 0.1681], ["Ga", 0.3333, 0.5, 0.1681], ["Ga", 0.5, 0.8333, 0.1681], ["Ga", 0.5, 0.3333, 0.1681], ["Ga", 0.6667, 0.6667, 0.1681], ["Ga", 0.8333, 1.0, 0.1681], ["Ga", 0.6667, 0.1667, 0.1681], ["Ga", 0.8333, 0.5, 0.1681], ["Ga", 0.0, 0.8333, 0.1681], ["Ga", 1.0, 0.3333, 0.1681], ["N", 0.0, 0.5, 0.182], ["N", 0.1667, 0.8333, 0.182], ["N", 0.0, 0.0, 0.182], ["N", 0.1667, 0.3333, 0.182], ["N", 0.3333, 0.6667, 0.182], ["N", 0.3333, 0.1667, 0.182], ["N", 0.5, 0.5, 0.182], ["N", 0.6667, 0.8333, 0.182], ["N", 0.5, 0.0, 0.182], ["N", 0.6667, 0.3333, 0.182], ["N", 0.8333, 0.6667, 0.182], ["N", 0.8333, 0.1667, 0.182], ["Ga", 0.0, 0.5, 0.2242], ["Ga", 0.1667, 0.8333, 0.2242], ["Ga", 0.0, 0.0, 0.2242], ["Ga", 0.1667, 0.3333, 0.2242], ["Ga", 0.3333, 0.6667, 0.2242], ["Ga", 0.3333, 0.1667, 0.2242], ["Ga", 0.5, 0.5, 0.2242], ["Ga", 0.6667, 0.8333, 0.2242], ["Ga", 0.5, 0.0, 0.2242], ["Ga", 0.6667, 0.3333, 0.2242], ["Ga", 0.8333, 0.6667, 0.2242], ["Ga", 0.8333, 0.1667, 0.2242], ["N", 0.1667, 0.6667, 0.238], ["N", 0.3333, 1.0, 0.238], ["N", 0.1667, 0.1667, 0.238], ["N", 0.3333, 0.5, 0.238], ["N", 0.5, 0.8333, 0.238], ["N", 0.5, 0.3333, 0.238], ["N", 0.6667, 0.6667, 0.238], ["N", 0.8333, 1.0, 0.238], ["N", 0.6667, 0.1667, 0.238], ["N", 0.8333, 0.5, 0.238], ["N", 0.0, 0.8333, 0.238], ["N", 1.0, 0.3333, 0.238], ["H", 0.3333, 1.0, 0.26], ["H", 0.1667, 0.1667, 0.26], ["H", 0.3333, 0.5, 0.26], ["H", 0.5, 0.8333, 0.26], ["H", 0.6667, 0.6667, 0.26], ["H", 0.6667, 0.1667, 0.26], ["H", 0.8333, 0.5, 0.26], ["H", 0.0, 0.8333, 0.26], ["H", 1.0, 0.3333, 0.26], ["O", 0.0211, 0.4869, 0.6425], ["O", 0.593, 0.6123, 0.7388], ["O", 0.711, 0.7591, 0.9135], ["O", 0.6961, 0.4268, 0.7549], ["O", 0.8853, 0.1232, 0.9139], ["Ga", 0.5143, 0.3572, 0.6599], ["O", 0.7764, 0.1278, 0.6459], ["O", 0.7508, 0.3058, 0.6944], ["O", 0.1713, 0.8549, 0.9579], ["O", 0.495, 0.8556, 0.9109], ["O", 0.5459, 0.38, 0.6989], ["Ga", 0.0042, 0.8293, 0.7848], ["N", 0.9949, 0.0017, 0.6493], ["O", 0.9351, 0.9587, 0.8669], ["Ga", 0.919, 0.2693, 0.7169], ["O", 0.8019, 0.2717, 0.7482], ["Hf", 0.3227, 0.9207, 0.6798], ["Ga", 0.1967, 0.406, 0.859], ["Hf", 0.4885, 0.2193, 0.9424], ["O", 0.8606, 0.1739, 0.964], ["Ga", 0.638, 0.155, 0.6657], ["O", 0.542, 0.4205, 0.8026], ["O", 0.337, 0.2174, 0.9634], ["O", 0.3675, 0.7335, 0.9594], ["O", 0.7837, 0.9755, 0.7583], ["O", 0.7029, 0.2201, 0.8095], ["O", 0.5063, 0.0926, 0.6966], ["O", 0.4978, 0.2395, 0.8524], ["Ga", 0.1401, 0.4281, 0.7628], ["Hf", 0.722, 0.1151, 0.7757], ["O", 0.3249, 0.4888, 0.8252], ["O", 0.0364, 0.2515, 0.7465], ["Hf", 0.9394, 0.5307, 0.8728], ["Ga", 0.1416, 0.8558, 0.8773], ["O", 0.3289, 0.7365, 0.7837], ["O", 0.8342, 0.0941, 0.7021], ["Hf", 0.7903, 0.755, 0.876], ["O", 0.9585, 0.9332, 0.8076], ["O", 0.3477, 0.6323, 0.6438], ["Ga", 0.6448, 0.5649, 0.7747], ["O", 0.1593, 0.3092, 0.6436], ["O", 0.5255, 0.5156, 0.6444], ["O", 0.5703, 0.681, 0.7939], ["Hf", 0.532, 0.713, 0.934], ["Hf", 0.989, 0.3329, 0.9351], ["O", 0.4637, 0.3389, 0.9131], ["O", 0.5337, 0.0683, 0.7585], ["O", 0.9863, 0.7875, 0.9026], ["O", 0.8403, 0.674, 0.7721], ["Hf", 0.5941, 0.2535, 0.7287], ["Hf", 0.9199, 0.3134, 0.8274], ["Ga", 0.1761, 0.1467, 0.6675], ["Ga", 0.0052, 0.8325, 0.9418], ["Ga", 0.0772, 0.0682, 0.8347], ["O", 0.1213, 0.3697, 0.903], ["Hf", 0.351, 0.1932, 0.881], ["O", 0.0735, 0.7196, 0.8492], ["O", 0.0769, 0.5494, 0.7476], ["O", 0.0583, 0.4504, 0.7956], ["Ga", 0.486, 0.6715, 0.8306], ["O", 0.6705, 0.8716, 0.962], ["N", 0.1803, 0.1936, 0.8018], ["Ga", 0.3947, 0.8783, 0.755], ["O", 0.037, 0.2171, 0.8522], ["O", 0.3188, 0.3566, 0.874], ["O", 0.1744, 0.1596, 0.9089], ["Ga", 0.5167, 0.6783, 0.6635], ["N", 0.6751, 0.3563, 0.9596], ["O", 0.6707, 0.8119, 0.6411], ["O", 0.8672, 0.6469, 0.6472], ["Ga", 0.8326, 0.0095, 0.9459], ["Ga", 0.1173, 0.6208, 0.7116], ["Ga", 0.0153, 0.1255, 0.8891], ["O", 0.4834, 0.0405, 0.9618], ["O", 0.3861, 0.0652, 0.9107], ["Hf", 0.9069, 0.5261, 0.7723], ["O", 0.0801, 0.7196, 0.7895], ["Hf", 0.6887, 0.8214, 0.7278], ["N", 0.0812, 0.4863, 0.8512], ["O", 0.3849, 0.2163, 0.7379], ["O", 0.9923, 0.4803, 0.9636], ["Hf", 0.301, 0.3802, 0.9222], ["O", 0.8622, 0.4799, 0.8126], ["N", 0.1832, 0.9981, 0.6913], ["O", 0.8699, 0.6683, 0.9597], ["O", 0.6624, 0.3287, 0.6452], ["O", 0.3484, 0.2023, 0.6461], ["N", 0.3241, 0.4581, 0.7612], ["Hf", 0.0106, 0.0973, 0.7755], ["O", 0.9752, 0.6525, 0.6972], ["Hf", 0.9944, 0.8292, 0.6735], ["O", 0.6107, 0.8341, 0.6898], ["Hf", 0.2061, 0.4645, 0.6707], ["O", 0.0739, 0.9684, 0.7549], ["Ga", 0.3426, 0.3665, 0.7999], ["O", 0.8015, 0.3352, 0.8592], ["O", 0.1994, 0.0225, 0.8578], ["Hf", 0.3536, 0.884, 0.9346], ["Hf", 0.8048, 0.9758, 0.6685], ["O", 0.7742, 0.5609, 0.862], ["O", 0.8481, 0.8453, 0.6977], ["O", 0.8921, 0.1532, 0.801], ["O", 0.3979, 0.5495, 0.6927], ["Ga", 0.3685, 0.7332, 0.8829], ["Ga", 0.2299, 0.0351, 0.7308], ["O", 0.4803, 0.0004, 0.6462], ["Hf", 0.1803, 0.6555, 0.8212], ["O", 0.2266, 0.2936, 0.6952], ["Ga", 0.8435, 0.4965, 0.9473], ["O", 0.1593, 0.3512, 0.9573], ["O", 0.2759, 0.892, 0.7303], ["O", 0.2692, 0.7235, 0.6897], ["O", 0.4681, 0.5297, 0.9562], ["O", 0.2328, 0.7795, 0.8983], ["O", 0.9685, 0.9659, 0.959], ["O", 0.6326, 0.719, 0.8537], ["N", 0.0357, 0.432, 0.6951], ["O", 0.5027, 0.8021, 0.7421], ["Ga", 0.4318, 0.6544, 0.7685], ["O", 0.378, 0.5856, 0.9055], ["Hf", 0.3961, 0.4072, 0.721], ["Hf", 0.8857, 0.4813, 0.6707], ["Hf", 0.663, 0.3714, 0.8326], ["O", 0.1688, 0.8461, 0.6471], ["O", 0.9135, 0.4602, 0.9133], ["N", 0.3693, 0.7424, 0.8435]]}, "structure_after_r2scan": {"lattice_angstrom": [[9.567, 5.524, 0.0], [-9.567, 5.524, 0.0], [0.0, 0.0, 46.339]], "sites_fractional": [["Ga", 0.0043, 0.4973, 0.6039], ["Ga", 0.1659, 0.8309, 0.607], ["Ga", 0.9997, 0.9983, 0.6081], ["Ga", 0.1646, 0.3274, 0.6043], ["Ga", 0.3355, 0.6619, 0.6047], ["Ga", 0.3332, 0.1663, 0.6056], ["Ga", 0.5018, 0.5009, 0.6043], ["Ga", 0.6678, 0.8286, 0.6023], ["Ga", 0.4949, 0.9943, 0.6061], ["Ga", 0.6668, 0.3302, 0.6038], ["Ga", 0.8351, 0.6607, 0.6075], ["Ga", 0.8265, 0.1606, 0.6061], ["N", 0.1703, 0.6671, 0.5918], ["N", 0.331, 0.9986, 0.5922], ["N", 0.1655, 0.1609, 0.5917], ["N", 0.3329, 0.4946, 0.5905], ["N", 0.4996, 0.8314, 0.5913], ["N", 0.5005, 0.332, 0.5917], ["N", 0.6713, 0.662, 0.5908], ["N", 0.8352, 0.9997, 0.5918], ["N", 0.6619, 0.1616, 0.5917], ["N", 0.8347, 0.4961, 0.5917], ["N", 0.9985, 0.8303, 0.593], ["N", 0.9953, 0.3254, 0.5915], ["Ga", 0.1676, 0.6677, 0.5496], ["Ga", 0.3327, 0.9997, 0.55], ["Ga", 0.1661, 0.1652, 0.5498], ["Ga", 0.3332, 0.4993, 0.549], ["Ga", 0.4996, 0.8335, 0.5493], ["Ga", 0.4996, 0.3331, 0.5494], ["Ga", 0.668, 0.6657, 0.5491], ["Ga", 0.8349, 0.001, 0.5497], ["Ga", 0.6661, 0.1656, 0.5495], ["Ga", 0.8336, 0.5004, 0.5495], ["Ga", 0.9996, 0.8332, 0.5506], ["Ga", 0.999, 0.3318, 0.5495], ["N", 0.0, 0.5, 0.5356], ["N", 0.1667, 0.8333, 0.5356], ["N", 0.0, 0.0, 0.5356], ["N", 0.1667, 0.3333, 0.5356], ["N", 0.3333, 0.6667, 0.5356], ["N", 0.3333, 0.1667, 0.5356], ["N", 0.5, 0.5, 0.5356], ["N", 0.6667, 0.8333, 0.5356], ["N", 0.5, 0.0, 0.5356], ["N", 0.6667, 0.3333, 0.5356], ["N", 0.8333, 0.6667, 0.5356], ["N", 0.8333, 0.1667, 0.5356], ["Ga", 0.0, 0.5, 0.4934], ["Ga", 0.1667, 0.8333, 0.4934], ["Ga", 0.0, 0.0, 0.4934], ["Ga", 0.1667, 0.3333, 0.4934], ["Ga", 0.3333, 0.6667, 0.4934], ["Ga", 0.3333, 0.1667, 0.4934], ["Ga", 0.5, 0.5, 0.4934], ["Ga", 0.6667, 0.8333, 0.4934], ["Ga", 0.5, 0.0, 0.4934], ["Ga", 0.6667, 0.3333, 0.4934], ["Ga", 0.8333, 0.6667, 0.4934], ["Ga", 0.8333, 0.1667, 0.4934], ["N", 0.1667, 0.6667, 0.4796], ["N", 0.3333, 1.0, 0.4796], ["N", 0.1667, 0.1667, 0.4796], ["N", 0.3333, 0.5, 0.4796], ["N", 0.5, 0.8333, 0.4796], ["N", 0.5, 0.3333, 0.4796], ["N", 0.6667, 0.6667, 0.4796], ["N", 0.8333, 1.0, 0.4796], ["N", 0.6667, 0.1667, 0.4796], ["N", 0.8333, 0.5, 0.4796], ["N", 0.0, 0.8333, 0.4796], ["N", 1.0, 0.3333, 0.4796], ["Ga", 0.1667, 0.6667, 0.4373], ["Ga", 0.3333, 1.0, 0.4373], ["Ga", 0.1667, 0.1667, 0.4373], ["Ga", 0.3333, 0.5, 0.4373], ["Ga", 0.5, 0.8333, 0.4373], ["Ga", 0.5, 0.3333, 0.4373], ["Ga", 0.6667, 0.6667, 0.4373], ["Ga", 0.8333, 1.0, 0.4373], ["Ga", 0.6667, 0.1667, 0.4373], ["Ga", 0.8333, 0.5, 0.4373], ["Ga", 0.0, 0.8333, 0.4373], ["Ga", 1.0, 0.3333, 0.4373], ["N", 0.0, 0.5, 0.4235], ["N", 0.1667, 0.8333, 0.4235], ["N", 0.0, 0.0, 0.4235], ["N", 0.1667, 0.3333, 0.4235], ["N", 0.3333, 0.6667, 0.4235], ["N", 0.3333, 0.1667, 0.4235], ["N", 0.5, 0.5, 0.4235], ["N", 0.6667, 0.8333, 0.4235], ["N", 0.5, 0.0, 0.4235], ["N", 0.6667, 0.3333, 0.4235], ["N", 0.8333, 0.6667, 0.4235], ["N", 0.8333, 0.1667, 0.4235], ["Ga", 0.0, 0.5, 0.3813], ["Ga", 0.1667, 0.8333, 0.3813], ["Ga", 0.0, 0.0, 0.3813], ["Ga", 0.1667, 0.3333, 0.3813], ["Ga", 0.3333, 0.6667, 0.3813], ["Ga", 0.3333, 0.1667, 0.3813], ["Ga", 0.5, 0.5, 0.3813], ["Ga", 0.6667, 0.8333, 0.3813], ["Ga", 0.5, 0.0, 0.3813], ["Ga", 0.6667, 0.3333, 0.3813], ["Ga", 0.8333, 0.6667, 0.3813], ["Ga", 0.8333, 0.1667, 0.3813], ["N", 0.1667, 0.6667, 0.3675], ["N", 0.3333, 1.0, 0.3675], ["N", 0.1667, 0.1667, 0.3675], ["N", 0.3333, 0.5, 0.3675], ["N", 0.5, 0.8333, 0.3675], ["N", 0.5, 0.3333, 0.3675], ["N", 0.6667, 0.6667, 0.3675], ["N", 0.8333, 1.0, 0.3675], ["N", 0.6667, 0.1667, 0.3675], ["N", 0.8333, 0.5, 0.3675], ["N", 0.0, 0.8333, 0.3675], ["N", 1.0, 0.3333, 0.3675], ["H", 0.3333, 1.0, 0.3455], ["H", 0.1667, 0.1667, 0.3455], ["H", 0.3333, 0.5, 0.3455], ["H", 0.5, 0.8333, 0.3455], ["H", 0.6667, 0.6667, 0.3455], ["H", 0.6667, 0.1667, 0.3455], ["H", 0.8333, 0.5, 0.3455], ["H", 0.0, 0.8333, 0.3455], ["H", 1.0, 0.3333, 0.3455], ["Ga", 0.0028, 0.5003, 0.0025], ["Ga", 0.1682, 0.8373, 0.9992], ["Ga", 0.9981, 0.9982, 0.9999], ["Ga", 0.1658, 0.3361, 0.998], ["Ga", 0.3358, 0.6738, 0.9983], ["Ga", 0.3312, 0.1721, 0.0018], ["Ga", 0.4947, 0.5, 0.9962], ["Ga", 0.6663, 0.8382, 0.0017], ["Ga", 0.5009, 0.0061, 0.0008], ["Ga", 0.6683, 0.3379, 0.9998], ["Ga", 0.8351, 0.6662, 0.0], ["Ga", 0.835, 0.1707, 0.0029], ["N", 0.1694, 0.6719, 0.0132], ["N", 0.3314, 0.0032, 0.0142], ["N", 0.161, 0.1678, 0.0132], ["N", 0.3319, 0.5038, 0.0123], ["N", 0.5002, 0.8386, 0.0143], ["N", 0.501, 0.3404, 0.014], ["N", 0.6657, 0.6667, 0.0117], ["N", 0.835, 0.001, 0.0147], ["N", 0.6674, 0.1702, 0.0145], ["N", 0.8356, 0.5027, 0.0148], ["N", 0.001, 0.8343, 0.0135], ["N", 0.0039, 0.335, 0.0153], ["Ga", 0.1679, 0.668, 0.0556], ["Ga", 0.3328, 0.0002, 0.0561], ["Ga", 0.1654, 0.1672, 0.0557], ["Ga", 0.3332, 0.5005, 0.0548], ["Ga", 0.4995, 0.8339, 0.0561], ["Ga", 0.5008, 0.3354, 0.0557], ["Ga", 0.6658, 0.6654, 0.0551], ["Ga", 0.8339, 1.0, 0.0565], ["Ga", 0.6664, 0.1672, 0.0563], ["Ga", 0.8332, 0.5, 0.0563], ["Ga", 0.0004, 0.8334, 0.0558], ["Ga", 0.0015, 0.3337, 0.0566], ["N", 0.0, 0.5, 0.0699], ["N", 0.1667, 0.8333, 0.0699], ["N", 0.0, 0.0, 0.0699], ["N", 0.1667, 0.3333, 0.0699], ["N", 0.3333, 0.6667, 0.0699], ["N", 0.3333, 0.1667, 0.0699], ["N", 0.5, 0.5, 0.0699], ["N", 0.6667, 0.8333, 0.0699], ["N", 0.5, 0.0, 0.0699], ["N", 0.6667, 0.3333, 0.0699], ["N", 0.8333, 0.6667, 0.0699], ["N", 0.8333, 0.1667, 0.0699], ["Ga", 0.0, 0.5, 0.1121], ["Ga", 0.1667, 0.8333, 0.1121], ["Ga", 0.0, 0.0, 0.1121], ["Ga", 0.1667, 0.3333, 0.1121], ["Ga", 0.3333, 0.6667, 0.1121], ["Ga", 0.3333, 0.1667, 0.1121], ["Ga", 0.5, 0.5, 0.1121], ["Ga", 0.6667, 0.8333, 0.1121], ["Ga", 0.5, 0.0, 0.1121], ["Ga", 0.6667, 0.3333, 0.1121], ["Ga", 0.8333, 0.6667, 0.1121], ["Ga", 0.8333, 0.1667, 0.1121], ["N", 0.1667, 0.6667, 0.1259], ["N", 0.3333, 1.0, 0.1259], ["N", 0.1667, 0.1667, 0.1259], ["N", 0.3333, 0.5, 0.1259], ["N", 0.5, 0.8333, 0.1259], ["N", 0.5, 0.3333, 0.1259], ["N", 0.6667, 0.6667, 0.1259], ["N", 0.8333, 1.0, 0.1259], ["N", 0.6667, 0.1667, 0.1259], ["N", 0.8333, 0.5, 0.1259], ["N", 0.0, 0.8333, 0.1259], ["N", 1.0, 0.3333, 0.1259], ["Ga", 0.1667, 0.6667, 0.1681], ["Ga", 0.3333, 1.0, 0.1681], ["Ga", 0.1667, 0.1667, 0.1681], ["Ga", 0.3333, 0.5, 0.1681], ["Ga", 0.5, 0.8333, 0.1681], ["Ga", 0.5, 0.3333, 0.1681], ["Ga", 0.6667, 0.6667, 0.1681], ["Ga", 0.8333, 1.0, 0.1681], ["Ga", 0.6667, 0.1667, 0.1681], ["Ga", 0.8333, 0.5, 0.1681], ["Ga", 0.0, 0.8333, 0.1681], ["Ga", 1.0, 0.3333, 0.1681], ["N", 0.0, 0.5, 0.182], ["N", 0.1667, 0.8333, 0.182], ["N", 0.0, 0.0, 0.182], ["N", 0.1667, 0.3333, 0.182], ["N", 0.3333, 0.6667, 0.182], ["N", 0.3333, 0.1667, 0.182], ["N", 0.5, 0.5, 0.182], ["N", 0.6667, 0.8333, 0.182], ["N", 0.5, 0.0, 0.182], ["N", 0.6667, 0.3333, 0.182], ["N", 0.8333, 0.6667, 0.182], ["N", 0.8333, 0.1667, 0.182], ["Ga", 0.0, 0.5, 0.2242], ["Ga", 0.1667, 0.8333, 0.2242], ["Ga", 0.0, 0.0, 0.2242], ["Ga", 0.1667, 0.3333, 0.2242], ["Ga", 0.3333, 0.6667, 0.2242], ["Ga", 0.3333, 0.1667, 0.2242], ["Ga", 0.5, 0.5, 0.2242], ["Ga", 0.6667, 0.8333, 0.2242], ["Ga", 0.5, 0.0, 0.2242], ["Ga", 0.6667, 0.3333, 0.2242], ["Ga", 0.8333, 0.6667, 0.2242], ["Ga", 0.8333, 0.1667, 0.2242], ["N", 0.1667, 0.6667, 0.238], ["N", 0.3333, 1.0, 0.238], ["N", 0.1667, 0.1667, 0.238], ["N", 0.3333, 0.5, 0.238], ["N", 0.5, 0.8333, 0.238], ["N", 0.5, 0.3333, 0.238], ["N", 0.6667, 0.6667, 0.238], ["N", 0.8333, 1.0, 0.238], ["N", 0.6667, 0.1667, 0.238], ["N", 0.8333, 0.5, 0.238], ["N", 0.0, 0.8333, 0.238], ["N", 1.0, 0.3333, 0.238], ["H", 0.3333, 1.0, 0.26], ["H", 0.1667, 0.1667, 0.26], ["H", 0.3333, 0.5, 0.26], ["H", 0.5, 0.8333, 0.26], ["H", 0.6667, 0.6667, 0.26], ["H", 0.6667, 0.1667, 0.26], ["H", 0.8333, 0.5, 0.26], ["H", 0.0, 0.8333, 0.26], ["H", 1.0, 0.3333, 0.26], ["O", 0.0209, 0.4886, 0.643], ["O", 0.59, 0.6, 0.7388], ["O", 0.7086, 0.7454, 0.9141], ["O", 0.6889, 0.4128, 0.7553], ["O", 0.8839, 0.1135, 0.9137], ["Ga", 0.5129, 0.3534, 0.6601], ["O", 0.7754, 0.1237, 0.6459], ["O", 0.7456, 0.2992, 0.6948], ["O", 0.1695, 0.8483, 0.958], ["O", 0.493, 0.8451, 0.911], ["O", 0.5401, 0.3703, 0.699], ["Ga", 0.999, 0.8147, 0.7849], ["N", 0.9956, 0.0002, 0.6498], ["O", 0.9275, 0.9402, 0.8671], ["Ga", 0.9176, 0.2616, 0.7174], ["O", 0.8007, 0.2615, 0.7492], ["Hf", 0.3205, 0.909, 0.6795], ["Ga", 0.1892, 0.39, 0.859], ["Hf", 0.4878, 0.2093, 0.9419], ["O", 0.8585, 0.1658, 0.9639], ["Ga", 0.6366, 0.1493, 0.6664], ["O", 0.536, 0.4064, 0.8029], ["O", 0.3377, 0.2075, 0.9633], ["O", 0.3644, 0.7242, 0.9596], ["O", 0.7811, 0.9621, 0.7579], ["O", 0.6967, 0.2046, 0.8092], ["O", 0.5021, 0.0804, 0.6967], ["O", 0.4921, 0.2206, 0.8525], ["Ga", 0.1358, 0.4165, 0.7628], ["Hf", 0.7168, 0.1006, 0.7757], ["O", 0.3177, 0.4754, 0.825], ["O", 0.0337, 0.2392, 0.7466], ["Hf", 0.9325, 0.5141, 0.8723], ["Ga", 0.1357, 0.8402, 0.8771], ["O", 0.3257, 0.7245, 0.7838], ["O", 0.8248, 0.0875, 0.7022], ["Hf", 0.7825, 0.7374, 0.8762], ["O", 0.9527, 0.9191, 0.8075], ["O", 0.3518, 0.6354, 0.6434], ["Ga", 0.6395, 0.5497, 0.7747], ["O", 0.1618, 0.3176, 0.6436], ["O", 0.5283, 0.5136, 0.6445], ["O", 0.5664, 0.6672, 0.7943], ["Hf", 0.5294, 0.7023, 0.934], ["Hf", 0.9874, 0.3236, 0.9348], ["O", 0.458, 0.3256, 0.9128], ["O", 0.5294, 0.0563, 0.7578], ["O", 0.9822, 0.7737, 0.9028], ["O", 0.8348, 0.659, 0.7726], ["Hf", 0.5879, 0.2408, 0.7291], ["Hf", 0.913, 0.2965, 0.8274], ["Ga", 0.1756, 0.1382, 0.6687], ["Ga", 0.0027, 0.8242, 0.9415], ["Ga", 0.0712, 0.0531, 0.8346], ["O", 0.1192, 0.36, 0.9028], ["Hf", 0.3454, 0.178, 0.8808], ["O", 0.0684, 0.7039, 0.8493], ["O", 0.0732, 0.5387, 0.748], ["O", 0.0504, 0.4349, 0.7953], ["Ga", 0.4797, 0.657, 0.8307], ["O", 0.667, 0.8632, 0.9618], ["N", 0.1751, 0.179, 0.8021], ["Ga", 0.3916, 0.8654, 0.755], ["O", 0.0303, 0.1996, 0.8523], ["O", 0.3125, 0.3406, 0.8736], ["O", 0.1684, 0.1453, 0.9091], ["Ga", 0.5163, 0.6719, 0.6637], ["N", 0.6738, 0.3477, 0.9594], ["O", 0.6708, 0.8098, 0.6412], ["O", 0.866, 0.6436, 0.6471], ["Ga", 0.8292, 0.0008, 0.9457], ["Ga", 0.1119, 0.6155, 0.7125], ["Ga", 0.0088, 0.1072, 0.8889], ["O", 0.4813, 0.0309, 0.9617], ["O", 0.3833, 0.0535, 0.9105], ["Hf", 0.9015, 0.5108, 0.7727], ["O", 0.0739, 0.704, 0.79], ["Hf", 0.6851, 0.8077, 0.7282], ["N", 0.0749, 0.4703, 0.851], ["O", 0.3797, 0.2032, 0.7378], ["O", 0.992, 0.4735, 0.9634], ["Hf", 0.2973, 0.3682, 0.9219], ["O", 0.8552, 0.4638, 0.813], ["N", 0.1836, 0.9885, 0.6915], ["O", 0.8705, 0.6605, 0.96], ["O", 0.6622, 0.3262, 0.6454], ["O", 0.3466, 0.1999, 0.6462], ["N", 0.3198, 0.4466, 0.7613], ["Hf", 0.0065, 0.0842, 0.7754], ["O", 0.9709, 0.6472, 0.6976], ["Hf", 0.9914, 0.8228, 0.6737], ["O", 0.6091, 0.8245, 0.6902], ["Hf", 0.2035, 0.4702, 0.6706], ["O", 0.0714, 0.9545, 0.7551], ["Ga", 0.3362, 0.3531, 0.7998], ["O", 0.7953, 0.319, 0.8592], ["O", 0.1926, 0.0076, 0.8579], ["Hf", 0.3506, 0.8738, 0.9344], ["Hf", 0.8029, 0.9709, 0.669], ["O", 0.767, 0.545, 0.862], ["O", 0.8478, 0.8402, 0.6977], ["O", 0.8862, 0.1372, 0.8008], ["O", 0.3941, 0.5398, 0.6923], ["Ga", 0.3668, 0.7231, 0.8829], ["Ga", 0.2266, 0.0202, 0.7311], ["O", 0.479, 0.9973, 0.646], ["Hf", 0.1764, 0.6401, 0.8213], ["O", 0.2198, 0.2821, 0.6958], ["Ga", 0.8424, 0.4879, 0.947], ["O", 0.1574, 0.3424, 0.9574], ["O", 0.2702, 0.8739, 0.7298], ["O", 0.2589, 0.7061, 0.6883], ["O", 0.4673, 0.5216, 0.9567], ["O", 0.23, 0.7679, 0.8985], ["O", 0.964, 0.9562, 0.9591], ["O", 0.6233, 0.7027, 0.8547], ["N", 0.0291, 0.4249, 0.6956], ["O", 0.4998, 0.7894, 0.7423], ["Ga", 0.4285, 0.6421, 0.7688], ["O", 0.3764, 0.5742, 0.9056], ["Hf", 0.3885, 0.3948, 0.7208], ["Hf", 0.8815, 0.4754, 0.6712], ["Hf", 0.6556, 0.3541, 0.8326], ["O", 0.1683, 0.8409, 0.6469], ["O", 0.9094, 0.4477, 0.9131], ["N", 0.3656, 0.7309, 0.8435]]}, "definitions": "The barrier for holes is the channel's valence edge less the insulator's, and that for electrons is the insulator's conduction edge less the channel's. By our own rule, the glass's valence edge passes over one filled level for every 20 anions, which in oxides usually puts it 0.2 to 0.7 eV under the highest, and with nitrogen can put it further. Its conduction edge passes over up to as many empty levels that are spread over fewer than ten atoms.", "run_times": ["r²SCAN and HSE06 on the channel's crystal (4 atoms): 11 s on 16 vCPUs (Intel Xeon).", "melt, quench and vibrations of the glass with PET-MAD, 6 runs (112 atoms): 1,540 to 2,683 s each on 4 vCPUs (AMD EPYC, Intel Xeon).", "r²SCAN relaxation of the glass in the DFT code, 6 runs (112 atoms): 340 to 745 s each on 16 vCPUs (AMD EPYC, Intel Xeon).", "levels of the glass in the DFT code, once with HSE06 and twice with dielectric-dependent PBE0, 6 runs (112 atoms): 468 to 1,020 s each on 16 vCPUs (AMD EPYC).", "melt and quench of the insulator on the channel with PET-MAD, 10 runs (294 atoms): 734 to 3,215 s each on 16 vCPUs (AMD EPYC, Intel Xeon).", "r²SCAN relaxation of the stack in the DFT code, 10 runs (384 atoms): 381 to 881 s each on 16 vCPUs (AMD EPYC, Intel Xeon)."]}